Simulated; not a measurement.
{"formula": "Tl3AsS3", "space_group": "R3m", "property": "large polarons", "method": {"name": "r²SCAN+rVV10, by Fröhlich's model and Feynman's solution of it, from the band masses, the Born charges and the vibrations at Γ, with the response to a field in r²SCAN", "program": "dft", "known_error": "In our tests on six simple semiconductors and halides, the electrons' coupling lay within 20% of the value that follows from measurements in five (listed by Devreese, arXiv:cond-mat/0004497) and was half of it in CuCl (whose measured phonon we took from memory), and holes, edges of d or f bands and compounds of Pb, Bi or Po weren't tested."}, "notes": ["Spin–orbit coupling is left out. Where an edge is made of the levels of Tl or As, other than s levels, it can change that carrier's mass severalfold, and the other values change with the mass.", "Masses are in electron masses, at the polar phonons' energy from each band edge, and α is the Fröhlich coupling. The model leaves out short-range forces, which can trap a carrier whatever its α.", "Here k is in the reciprocal vectors of the cell that is given.", "The remaining notes are on the crystal's structure and ground state.", "Without spin–orbit coupling, a narrow gap in r²SCAN+rVV10 of a compound of Sb, Te, Hg or Tl can be too wide as well as too narrow."], "caution": "Some of these results are doubtful; see the notes after them.", "values": {"electron_frohlich_coupling": 1.15, "electron_polaron_binding_meV": 22, "electron_polaron_mass_m_e": 0.47, "hole_frohlich_coupling": 1.41, "hole_polaron_binding_meV": 28, "hole_polaron_mass_m_e": 0.79, "mean_longitudinal_polar_phonon_meV": 19}, "structure": {"cell": {"a": 9.561, "c": 7.005}, "sites": [["Tl", "9b", 0.1289, 0.8711, 0], ["As", "3a", 0, 0, 0.575], ["S", "9b", 0.1227, 0.8773, 0.4344]], "relaxed_in": "r²SCAN+rVV10", "starting_structure": "a measured one from the Crystallography Open Database"}, "ground_state": {"method": "r²SCAN+rVV10", "program": "dft", "energy_above_hull_meV_per_atom": 0, "magnetic_order": "none"}, "notes_on_the_results": {"notes": ["ε∞ is 8.96 and ε₀ is 22.4, and 1/ε∞ − 1/ε₀, as a mean over directions, is 0.0670. The longitudinal polar modes that screen most lie between 11 and 42 meV. One mean stands for them only roughly.", "Electrons, at the zone-boundary point k = (0, 1, 0.5): the conductivity mass is 0.38, and α uses ⟨√m⟩² = 0.38. Summed over the polar modes, α is 1.15, and with a mean phonon of 19 meV the length √(ħ/2mω) is 22.8 Å. The polaron is bound by 22.3 meV, and its mass is 0.47.", "Holes, at the zone-boundary point k = (0, 1, 0.5): the conductivity mass is 0.57, and α uses ⟨√m⟩² = 0.59, over 2 bands. Summed over the polar modes, α is 1.41, and with a mean phonon of 19 meV the length √(ħ/2mω) is 18.3 Å. The polaron is bound by 27.8 meV, and its mass is 0.79. With the band's anisotropy, the coupling is taken to add to the polaron's mass as α = 1.80 would in a round band. By direction and band, the masses run from about 0.25 to 2.2 or more, so one mass stands for them only roughly. Another valley at Γ, 0.06 eV further from the gap, is left out.", "With so narrow a calculated gap, ε∞ and a light band's mass can be far off, and the polarons' values with them."]}, "run_times": {"this_property": ["r²SCAN+rVV10 finite-difference Γ-point phonons with their ground state (7 atoms, 180 k-points): 48 s on 16 vCPUs (AMD EPYC).", "r²SCAN DFPT permittivity and Born charges with their ground state (7 atoms, 180 k-points, further k-points of its own for the field's response): 19 s on 16 vCPUs (AMD EPYC).", "r²SCAN+rVV10 single point with band energies, 4 runs (7 atoms, 4×4×4 k-mesh): from 9 s (bands at 22 k-points) to 15 s (bands at 56 k-points) on 4 vCPUs (AMD EPYC), summing to 43 s.", "Together these used 21 vCPU-minutes."]}}